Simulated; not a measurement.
{"formula": "Nb5Ga2Ge", "space_group": "I4/mcm", "property": "Bader charges", "method": {"name": "r²SCAN, with Bader's analysis of the density", "program": "our DFT code", "known_error": "In our tests on over 100 crystals, our DFT code's and VASP's mean charges of an element differed by 0.01 e in the median, and by about 0.3 e at most, in perchlorates, where our DFT code's match a calculation with all the electrons."}, "notes": ["Sites are numbered by element in the order of the structure's list, and are given only where an element's atoms differ by 0.05 e or more.", "A Bader charge is not an oxidation state: in a salt it's usually smaller, and in an alloy it also counts how the atoms share the space.", "Our own script averages the atoms' charges, and gives any maximum of the density on a bond between two like atoms of a non-metal or metalloid to those atoms.", "Electrons between the atoms, as in an electride, count as an atom's unless the density has a maximum there."], "caution": "The crystal's structure or ground state is in some doubt; see the notes after the results.", "values": {"mean_charges_e": {"Nb": 0.62, "Ga": -0.99, "Ge": -1.12}, "charges_of_unlike_sites_e": {"Nb1": 0.48, "Nb2": 0.65}, "mean_basin_volumes_Å3": {"Nb": 16.3, "Ga": 17.9, "Ge": 17.2}}, "structure": {"cell": {"a": 10.282, "c": 5.08}, "sites": [["Nb", "4b", 0, 0.5, 0.25], ["Nb", "16k", 0.0749, 0.2206, 0], ["Ga", "8h", 0.1659, 0.6659, 0], ["Ge", "4a", 0, 0, 0.25]], "relaxed_in": "r²SCAN", "starting_structure": "a calculated one, made by putting other elements into a structure from the Materials Project or the Crystallography Open Database and relaxing it with the learned potential PET-OMat"}, "ground_state": {"method": "r²SCAN", "program": "our DFT code", "energy_above_hull_meV_per_atom": 32, "magnetic_order": "none"}, "notes_on_the_results": {"notes": ["The remaining notes are on the crystal's structure and ground state.", "The crystal lies 32 meV per atom above another structure of this formula, one from Alexandria in space group I4/mcm too but with its atoms arranged differently."]}, "run_times": {"this_property": ["Our DFT code, r²SCAN single point with Bader charges (16 atoms, 320 k-points): 70 s on 4 vCPUs (Intel Xeon)."]}}